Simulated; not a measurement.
{"formula": "C12H10F3N3O", "space_group": "P-1", "property": "relaxed structure and formation energy", "method": {"name": "r²SCAN+rVV10", "program": "dft", "known_error": "On molecular and organic crystals with hydrogen in our tests, none with a Hubbard U, it put 14 formation energies 0.1 eV per atom below their measured enthalpies, and made volumes 5% too small, on average. Its competing phases and elements may have used any of our builds. Put on one zero, their energies agreed within 0.13 meV per atom in nine of ten, but about one magnetic run in fifty ended in another state."}, "notes": ["The hull is built from a list of measured and predicted phases of these elements, in the same method. Most of those were relaxed by a learned potential and then loosely by DFT, which in a few left the potential's cell as it was.", "The formation energy leaves out zero-point energy, which matters with so much hydrogen, and in our tests those of compounds rich in N–H bonds lay 0.06 to 0.19 eV per atom below their measured enthalpies.", "The cohesive energy is relative to free atoms, and not to free molecules.", "An organic compound can lie far above the hull and still keep, since its bonds change only over high barriers.", "The groups are judged by their atoms' distances, and leave out bonds to metals.", "A label such as C1 counts that element's sites, in the structure's order.", "The formation energy is relative to graphite, H₂ molecules, O₂ molecules, N₂ molecules and F₂ molecules.", "Our list of phases has no other structure of this formula, so none was compared.", "In a crystal of molecules, the gap in r²SCAN+rVV10 was typically 35 to 45% narrower than by G₀W₀ in our tests."], "structure": {"cell": {"a": 6.674, "b": 8.368, "c": 11.253, "alpha": 110.96, "beta": 90.88, "gamma": 103.49}, "sites": [["C", "2i", 0.0106, 0.1964, 0.1338], ["C", "2i", 0.1999, 0.8998, 0.8649], ["C", "2i", 0.2254, 0.3529, 0.4591], ["C", "2i", 0.2358, 0.3261, 0.5737], ["C", "2i", 0.2457, 0.679, 0.1027], ["C", "2i", 0.248, 0.5224, 0.4583], ["C", "2i", 0.2633, 0.8309, 0.2283], ["C", "2i", 0.2709, 0.4736, 0.6863], ["C", "2i", 0.2835, 0.67, 0.5718], ["C", "2i", 0.2957, 0.4848, 0.8194], ["C", "2i", 0.2966, 0.6437, 0.6861], ["C", "2i", 0.3443, 0.7757, 0.8212], ["H", "2i", 0.0892, 0.6497, 0.0567], ["H", "2i", 0.2012, 0.2417, 0.3691], ["H", "2i", 0.2013, 0.9768, 0.8041], ["H", "2i", 0.2188, 0.1953, 0.5762], ["H", "2i", 0.2384, 0.5388, 0.3674], ["H", "2i", 0.2571, 0.995, 0.9619], ["H", "2i", 0.2639, 0.5639, 0.1222], ["H", "2i", 0.3028, 0.8011, 0.5695], ["H", "2i", 0.5025, 0.8598, 0.8374], ["H", "2i", 0.4696, 0.3029, 0.9622], ["O", "2i", 0.2882, 0.3664, 0.8608], ["N", "2i", 0.1768, 0.2734, 0.1305], ["N", "2i", 0.3299, 0.661, 0.8938], ["N", "2i", 0.3988, 0.7337, 0.0239], ["F", "2i", 0.1467, 0.7816, 0.3116], ["F", "2i", 0.2002, 0.9656, 0.2134], ["F", "2i", 0.4595, 0.8999, 0.286]], "relaxed_in": "r²SCAN+rVV10", "before_relaxation": {"source": "a measured one from the Crystallography Open Database", "space_group": "P-1", "cell": {"a": 6.828, "b": 8.565, "c": 11.405, "alpha": 111.45, "beta": 90.3, "gamma": 103.17}, "sites": [["C", "2i", 0.0076, 0.2002, 0.1349], ["C", "2i", 0.2007, 0.8956, 0.8686], ["C", "2i", 0.2271, 0.3589, 0.4682], ["C", "2i", 0.2394, 0.3332, 0.5811], ["C", "2i", 0.2468, 0.6843, 0.1066], ["C", "2i", 0.2487, 0.5237, 0.4676], ["C", "2i", 0.2661, 0.8324, 0.2306], ["C", "2i", 0.2742, 0.4785, 0.6926], ["C", "2i", 0.2844, 0.6685, 0.5794], ["C", "2i", 0.299, 0.4908, 0.825], ["C", "2i", 0.2987, 0.644, 0.6924], ["C", "2i", 0.3446, 0.7753, 0.8267], ["H", "2i", 0.1091, 0.6529, 0.0636], ["H", "2i", 0.2036, 0.2623, 0.3901], ["H", "2i", 0.2049, 0.9609, 0.8124], ["H", "2i", 0.2247, 0.2206, 0.582], ["H", "2i", 0.2389, 0.5377, 0.3891], ["H", "2i", 0.2473, 0.9802, 0.9558], ["H", "2i", 0.2699, 0.5822, 0.1205], ["H", "2i", 0.2985, 0.781, 0.5785], ["H", "2i", 0.4867, 0.8464, 0.8389], ["H", "2i", 0.494, 0.301, 0.9623], ["O", "2i", 0.2942, 0.3761, 0.8658], ["N", "2i", 0.1703, 0.2749, 0.1355], ["N", "2i", 0.3286, 0.6628, 0.8984], ["N", "2i", 0.3972, 0.7365, 0.0277], ["F", "2i", 0.1498, 0.7865, 0.3127], ["F", "2i", 0.2103, 0.9667, 0.2189], ["F", "2i", 0.4553, 0.895, 0.2869]]}}, "values": {"formation_energy_eV_per_atom": -0.303, "energy_above_hull_meV_per_atom": 321, "cohesive_energy_eV_per_atom": 4.98, "band_gap_eV": 3.93, "gap_is_direct": true, "least_direct_gap_eV": 3.93, "density_g_per_cm3": 1.58, "volume_Å3_per_atom": 9.78, "magnetic_order": "none", "covalent_groups_of_non_metals_per_formula_unit": {"C12H10F3N3O": 1}, "dimensions_of_bonding": 0, "is_polar": false, "nearest_neighbours_Å": {"H–N": 1.02, "C–H": 1.08, "C–N": 1.15, "C–O": 1.23, "C–F": 1.34, "C–C": 1.38}, "neighbours": {"C1": "1 N at 1.15 Å and 1 C at 1.45 Å (N–C–C 179°)", "C2": "2 H at 1.09 Å (107° apart) and 2 C at 1.45 and 1.54 Å (C–C–C 112°)", "C3, C4, C6 and C9": "1 H at 1.08 Å and 2 C at 1.38 to 1.39 Å (C–C–C 118 to 121°)", "C5": "2 H at 1.09 Å (109° apart), 1 N at 1.46 Å and 1 C at 1.51 Å (N–C–C 109°)", "C7": "3 F (1 at 1.34 and 2 at 1.35 Å) and 1 C at 1.51 Å", "C8 and C11": "3 C at 1.38 to 1.50 Å", "C10": "1 O at 1.23 Å, 1 N at 1.37 Å and 1 C at 1.47 Å", "C12": "1 H at 1.09 Å, 1 N at 1.46 Å and 2 C at 1.50 and 1.54 Å", "H1, H2, H3, H4, H5, H6, H7, H8 and H9": "1 C at 1.08 to 1.09 Å", "H10": "1 N at 1.02 Å, facing 1 O at 1.93 Å (N–H···O 151°)", "O": "1 C at 1.23 Å", "N1": "1 C at 1.15 Å", "N2": "2 C at 1.37 and 1.46 Å and 1 N at 1.39 Å", "N3": "1 H at 1.02 Å, 1 N at 1.39 Å and 1 C at 1.46 Å (N–N–C 113°)", "F1, F2 and F3": "1 C at 1.34 to 1.35 Å"}, "lowest_mixture_of_other_formulas": [{"formula": "C", "share_of_atoms": 0.379}, {"formula": "NH4HF2", "space_group": "Pmna", "share_of_atoms": 0.276, "formation_energy_eV_per_atom": -1.183, "structure_is_from": "the Materials Project"}, {"formula": "NH4F", "space_group": "P-43m", "share_of_atoms": 0.207, "formation_energy_eV_per_atom": -0.962, "structure_is_from": "our own calculations"}, {"formula": "C3H3O3N3", "space_group": "C2/c", "share_of_atoms": 0.138, "formation_energy_eV_per_atom": -0.711, "structure_is_from": "the Materials Project"}], "energy_above_that_mixture_meV_per_atom": 321}, "measured": ["Measured at 150 K: a = 6.828 Å, b = 8.565 Å, c = 11.405 Å, α = 111.45°, β = 90.30° and γ = 103.17° (Journal of Organic Chemistry, 2008; COD 4023784). The relaxed volume is 5.7% smaller. In the measured cell, the relaxed fractional coordinates put every atom but H within 0.11 Å of its measured place, and every H within 0.26 Å. A measured place of H is often rough, above all where it was found with X-rays, which hardly see H and put it too near the atom that it is bonded to."], "notes_on_the_results": {"notes": ["DFT reaches this structure both by itself and after a learned potential has taken the relaxation's first steps. No distortion of lower symmetry was looked for, except any that an order of spins or orbitals brings, so the crystal may be unstable against one.", "Its volume ends 6% smaller than in the measured structure from which it began. The calculation leaves out thermal and zero-point expansion.", "The strongest bonds, judged by their lengths, form separate C₁₂H₁₀ON₃F₃ groups, and the shortest contact between those is H–O at 1.93 Å. Between atoms other than H it is O–N at 2.87 Å.", "The NH₄F in the mixture lies 11 meV per atom below a measured form, which is in space group P6_3mc (COD 2107259).", "No moments survive from a start with parallel spins.", "The band gap is direct, at the zone-boundary point k = (0.5, −0.5, 0.5). The conduction bands are as low at the zone-boundary point k = (0, 0.5, 0), to within 0.01 eV. Here k is in the reciprocal axes of the conventional cell."]}, "run_times": {"relaxation_and_ground_state": ["The learned potential PET-MAD, first guess at the structure, which DFT may not use (58 atoms): 37 s on 4 vCPUs (Intel Xeon).", "r²SCAN+rVV10 single point, 2 runs (58 atoms, 18 k-points, spin-polarised): 13 to 14 s each on 16 vCPUs (AMD EPYC).", "r²SCAN+rVV10 relaxation, 4 runs (58 atoms): from 19 s (72 k-points, 2 steps) to 38 s (18 k-points, 16 steps) on 16 vCPUs, summing to 1.8 min.", "r²SCAN+rVV10 single point with band energies, 2 runs (58 atoms, 18 k-points): 12 s (bands at 60 k-points) and 19 s (bands at 93 k-points) on 16 vCPUs (AMD EPYC).", "Together these used 47 vCPU-minutes."]}}